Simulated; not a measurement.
{"formula": "YAlO3", "space_group": "Pnma", "property": "large polarons", "method": {"name": "r²SCAN, by Fröhlich's model and Feynman's solution of it, from the band masses, the Born charges and the vibrations at Γ", "program": "dft", "known_error": "In our tests on six simple semiconductors and halides, the electrons' coupling lay within 20% of the value that follows from measurements in five (listed by Devreese, arXiv:cond-mat/0004497) and was half of it in CuCl (whose measured phonon we took from memory), and holes, edges of d or f bands and compounds of Pb, Bi or Po weren't tested."}, "notes": ["Masses are in electron masses, at the polar phonons' energy from each band edge, and α is the Fröhlich coupling. The model leaves out short-range forces, which can trap a carrier whatever its α.", "Here k is in the reciprocal vectors of the cell that is given.", "The remaining notes are on the crystal's structure and ground state.", "The gap in r²SCAN is typically 20 to 30% too narrow, by our tests."], "structure": {"cell": {"a": 5.326, "b": 7.378, "c": 5.18}, "sites": [["Y", "4c", 0.0528, 0.25, 0.4879], ["Al", "4a", 0, 0, 0], ["O", "4c", 0.4783, 0.25, 0.584], ["O", "8d", 0.2066, 0.5443, 0.7063]], "relaxed_in": "r²SCAN", "starting_structure": "a calculated one from the Materials Project"}, "values": {"electron_frohlich_coupling": 3.88, "electron_polaron_binding_meV": 329, "electron_polaron_mass_m_e": 5.5, "hole_frohlich_coupling": 3.92, "hole_polaron_binding_meV": 334, "hole_polaron_mass_m_e": 7.1, "mean_longitudinal_polar_phonon_meV": 80}, "ground_state": {"method": "r²SCAN", "program": "dft", "energy_above_hull_meV_per_atom": 0, "magnetic_order": "none"}, "notes_on_the_results": {"notes": ["ε∞ is 3.84 and ε₀ is 16.8, and 1/ε∞ − 1/ε₀, as a mean over directions, is 0.200. The longitudinal polar modes that screen most lie between 38 and 94 meV.", "Electrons, at a point near k = (0, 0, 0.13): the conductivity mass is 2.0, and α uses ⟨√m⟩² = 2.2. Summed over the polar modes, α is 3.88, and with a mean phonon of 80 meV the length √(ħ/2mω) is 4.7 Å. The polaron is bound by 329 meV, and its mass is 5.5. With the band's anisotropy, the coupling adds to the polaron's mass, to first order, as α = 4.29 would in a round band. By direction and band, the masses run from about 1.1 to 3.8 or more, so one mass stands for them only roughly. So heavy a carrier, with so short a length, may really be a small polaron, which this model doesn't describe. At Γ the conduction bands are within 0.02 eV of this edge, which a parabola with that conductivity mass wouldn't be, so the electrons' values are rough.", "Holes, at Γ: the conductivity mass is 2.6, and α uses ⟨√m⟩² = 2.2, over 2 bands. Summed over the polar modes, α is 3.92, and with a mean phonon of 80 meV the length √(ħ/2mω) is 4.6 Å. The polaron is bound by 334 meV, and its mass is 7.1. With the band's anisotropy, the coupling adds to the polaron's mass, to first order, as α = 4.35 would in a round band. The bands' mixing, which is left out, would make the polaron heavier. By direction and band, the masses run from about 0.45 to 5.4 or more, so one mass stands for them only roughly. So heavy a carrier, with so short a length, may really be a small polaron, which this model doesn't describe. Another valley at a point near k = (0.44, 0, 0.46), 0.09 eV further from the gap, is left out.", "Each band within 0.12 eV of an edge is calculated out to 0.4 Å⁻¹ from it, and interpolated smoothly between the calculated directions. The conductivity mass is from the carriers' mean squared speed in those bands, by Boltzmann's weights. Their kT is set to two fifths of the phonons' energy, so that a parabolic band's current would be carried at that energy.", "For the coupling and the range of masses, a band is taken as a parabola in each direction, which understates α and the polaron's mass where it flattens further out. Where it doesn't reach the phonons' energy, the parabola is fitted where it comes nearest to that, and is rough. In the coupling, a split-off band counts by its Boltzmann factor at 300 K, or is left out if it's over 0.04 eV away and flat in some direction. A polaron's mass is the conductivity mass times the factor that Feynman's whole solution gives for the ellipsoid that best fits its band."]}, "run_times": {"this_property": ["r²SCAN DFPT Γ-point phonons, permittivity and Born charges with their ground state (20 atoms, 54 k-points): 2.6 min on 16 vCPUs (AMD EPYC).", "r²SCAN single point with band energies, 2 runs (20 atoms, 54 k-points): 5 s (bands at 56 k-points) and 6 s (bands at 106 k-points) on 16 vCPUs (AMD EPYC).", "r²SCAN single point with band energies, 7 runs (20 atoms, 54 k-points): from 8 s (bands at 1 k-point) to 19 s (bands at 10 k-points) on 4 vCPUs, summing to 91 s.", "Together these used 50 vCPU-minutes."]}}